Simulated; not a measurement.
{"series": "Loss of X from HfCpX3 as a radical, in the gas", "what_changes": "the ligand X", "about": "These values are gathered from the members' own records, and the series may have further members that aren't given here. A pair of members is compared in the methods that have both. The methods disagree on it if two put it in opposite orders, each by more than any stated margin, and it's otherwise too close to tell if one is within that margin. Signs are counted likewise. A percentage is null where the mean size is within the margin. Agreement between methods doesn't show that they're right.", "quantities": [{"quantity": "the reaction's enthalpy at 298 K, in kJ/mol", "methods_and_checks": ["Single points, in Gaussian bases, on PBE0-D3(BJ) structures, with shared vibrational and spin–orbit terms. CCSD(T) is in a triple-zeta basis, with MP2's correction to quadruple zeta. A member may never have been made. The check that follows covers only the members that are marked as within it. On 30 measured transition metals' bond enthalpies (nearly all to F, Cl or methyl, and none of them to Zr or Hf), ωB97M-V is off by a mean of 18 kJ/mol (4.8%), and passes the marks that were set beforehand."], "members": [{"member": "HfCpH3 (X = H)", "ωB97M-V": 333.7, "PBE0-D3(BJ)": 318.5, "r²SCAN-D4": 321.3, "ωB97M(2)": 332.4, "CCSD(T)": 331.7}, {"member": "HfCpMe3 (X = Me)", "ωB97M-V": 332.3, "PBE0-D3(BJ)": 318.6, "r²SCAN-D4": 307.8, "ωB97M(2)": 332.8, "CCSD(T)": 326.2}, {"member": "HfCpEt3 (X = Et)", "ωB97M-V": 310.9, "PBE0-D3(BJ)": 293.3, "r²SCAN-D4": 279.3, "ωB97M(2)": 309.5, "CCSD(T)": 306.8}, {"member": "HfCpF3 (X = F)", "ωB97M-V": 650.8, "PBE0-D3(BJ)": 632.7, "r²SCAN-D4": 647.6, "ωB97M(2)": 646.7, "CCSD(T)": 656.6}, {"member": "HfCpCl3 (X = Cl)", "ωB97M-V": 489.5, "PBE0-D3(BJ)": 483.6, "r²SCAN-D4": 487.5, "ωB97M(2)": 489.0, "CCSD(T)": 485.9}, {"member": "HfCpBr3 (X = Br)", "ωB97M-V": 408.8, "PBE0-D3(BJ)": 414.7, "r²SCAN-D4": 416.8, "ωB97M(2)": 422.7, "CCSD(T)": 421.5}, {"member": "HfCp(NH2)3 (X = NH2, amido)", "ωB97M-V": 428.7, "PBE0-D3(BJ)": 410.2, "r²SCAN-D4": 405.9, "ωB97M(2)": 429.6, "CCSD(T)": 425.8}, {"member": "HfCp(NMe2)3 (X = NMe2, dimethylamido)", "ωB97M-V": 376.3, "PBE0-D3(BJ)": 357.4, "r²SCAN-D4": 348.9, "ωB97M(2)": 383.1, "CCSD(T)": 381.8}, {"member": "HfCp(NEtMe)3 (X = NEtMe, ethylmethylamido)", "ωB97M-V": 376.1, "PBE0-D3(BJ)": 356.4, "r²SCAN-D4": 347.4, "ωB97M(2)": 383.7}, {"member": "HfCp(NEt2)3 (X = NEt2, diethylamido)", "ωB97M-V": 372.7, "PBE0-D3(BJ)": 351.3, "r²SCAN-D4": 341.3, "ωB97M(2)": 379.1}, {"member": "HfCp(OH)3 (X = OH, hydroxo)", "ωB97M-V": 514.8, "PBE0-D3(BJ)": 497.6, "r²SCAN-D4": 502.9, "ωB97M(2)": 514.8, "CCSD(T)": 517.6}, {"member": "HfCp(OMe)3 (X = OMe, methoxo)", "ωB97M-V": 463.1, "PBE0-D3(BJ)": 443.1, "r²SCAN-D4": 442.7, "ωB97M(2)": 467.4, "CCSD(T)": 476.0}, {"member": "HfCp(OEt)3 (X = OEt, ethoxo)", "ωB97M-V": 465.0, "PBE0-D3(BJ)": 444.4, "r²SCAN-D4": 443.9, "ωB97M(2)": 470.1, "CCSD(T)": 479.1}, {"member": "HfCp(OiPr)3 (X = OiPr, isopropoxo)", "ωB97M-V": 475.4, "PBE0-D3(BJ)": 454.7, "r²SCAN-D4": 453.1, "ωB97M(2)": 479.4}, {"member": "HfCp(OtBu)3 (X = OtBu, tert-butoxo)", "ωB97M-V": 478.3, "PBE0-D3(BJ)": 456.5, "r²SCAN-D4": 452.5, "ωB97M(2)": 481.0}], "agreement": {"margin": 4.0, "all methods": {"on_each_member's_sign": {"agree": 15, "disagree": 0}, "on_each_pair's_order": {"agree": 98, "disagree": 1, "too_close_to_tell": 6}}, "PBE0-D3(BJ) against ωB97M-V": {"on_each_member's_sign": {"agree": 15, "disagree": 0}, "on_each_pair's_order": {"agree": 98, "disagree": 1, "too_close_to_tell": 6}, "mean_difference": -16.2, "mean_absolute_difference_as_percent_of_the_mean_size": 3.9, "mean_absolute_difference_in_changes_between_members_as_percent_of_their_mean_size": 6.9}, "r²SCAN-D4 against ωB97M-V": {"on_each_member's_sign": {"agree": 15, "disagree": 0}, "on_each_pair's_order": {"agree": 98, "disagree": 1, "too_close_to_tell": 6}, "mean_difference": -18.5, "mean_absolute_difference_as_percent_of_the_mean_size": 4.5, "mean_absolute_difference_in_changes_between_members_as_percent_of_their_mean_size": 13.3}, "ωB97M(2) against ωB97M-V": {"on_each_member's_sign": {"agree": 15, "disagree": 0}, "on_each_pair's_order": {"agree": 99, "disagree": 0, "too_close_to_tell": 6}, "mean_difference": 2.99, "mean_absolute_difference_as_percent_of_the_mean_size": 0.9, "mean_absolute_difference_in_changes_between_members_as_percent_of_their_mean_size": 5.3}, "CCSD(T) against ωB97M-V": {"on_each_member's_sign": {"agree": 11, "disagree": 0}, "on_each_pair's_order": {"agree": 53, "disagree": 0, "too_close_to_tell": 2}, "mean_difference": 3.19, "mean_absolute_difference_as_percent_of_the_mean_size": 1.5, "mean_absolute_difference_in_changes_between_members_as_percent_of_their_mean_size": 7.8}}}, {"quantity": "the length of the bond that breaks, in Å", "methods_and_checks": ["Relaxed in PBE0-D3(BJ), in the DFT code. On 33 measured gas-phase bond lengths, PBE0-D3(BJ) is off by a mean of 0.009 Å (0.5%), and passes the marks that were set beforehand."], "members": [{"member": "HfCpH3 (X = H)", "PBE0-D3(BJ)": 1.85}, {"member": "HfCpMe3 (X = Me)", "PBE0-D3(BJ)": 2.213}, {"member": "HfCpEt3 (X = Et)", "PBE0-D3(BJ)": 2.221}, {"member": "HfCpF3 (X = F)", "PBE0-D3(BJ)": 1.905}, {"member": "HfCpCl3 (X = Cl)", "PBE0-D3(BJ)": 2.337}, {"member": "HfCpBr3 (X = Br)", "PBE0-D3(BJ)": 2.489}, {"member": "HfCp(NH2)3 (X = NH2, amido)", "PBE0-D3(BJ)": 2.04}, {"member": "HfCp(NMe2)3 (X = NMe2, dimethylamido)", "PBE0-D3(BJ)": 2.047}, {"member": "HfCp(NEtMe)3 (X = NEtMe, ethylmethylamido)", "PBE0-D3(BJ)": 2.058}, {"member": "HfCp(NEt2)3 (X = NEt2, diethylamido)", "PBE0-D3(BJ)": 2.058}, {"member": "HfCp(OH)3 (X = OH, hydroxo)", "PBE0-D3(BJ)": 1.937}, {"member": "HfCp(OMe)3 (X = OMe, methoxo)", "PBE0-D3(BJ)": 1.926}, {"member": "HfCp(OEt)3 (X = OEt, ethoxo)", "PBE0-D3(BJ)": 1.928}, {"member": "HfCp(OiPr)3 (X = OiPr, isopropoxo)", "PBE0-D3(BJ)": 1.927}, {"member": "HfCp(OtBu)3 (X = OtBu, tert-butoxo)", "PBE0-D3(BJ)": 1.92}]}]}